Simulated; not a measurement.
{"series": "Zr on Ga in GaAs", "what_changes": "the dopant's concentration, and with it the shape of its ordered array", "about": "These values are gathered from the members' own records, and the series may have further members that aren't given here. A pair of members is compared in the methods that have both. The methods disagree on it if two put it in opposite orders, each by more than any stated margin, and it's otherwise too close to tell if one is within that margin. Signs are counted likewise. A percentage is null where the mean size is within the margin. Agreement between methods doesn't show that they're right.", "quantities": [{"quantity": "free electrons for each dopant, with holes negative", "methods_and_checks": ["Plane-wave PAW calculations in VASP 6.6.1 (our patched build) of ordered supercells with the undoped lattice, on r²SCAN's structures (with rVV10 in a layered host), with no spin–orbit coupling. Our own script unfolds their bands onto the host's."], "members": [{"member": "1.56% of the Ga sites (3.4×10²⁰ cm⁻³)", "note": "In r²SCAN, TASK and LAK it has a moment.", "r²SCAN": 0.0, "TASK": 0.0, "LAK": 0.0}, {"member": "3.12% of the Ga sites (6.9×10²⁰ cm⁻³)", "note": "In r²SCAN, TASK and LAK it has a moment.", "r²SCAN": 0.0, "TASK": 0.0, "LAK": 0.0}, {"member": "6.25% of the Ga sites (1.4×10²¹ cm⁻³)", "note": "In HSE06, r²SCAN, TASK and LAK it has a moment.", "HSE06": 0.0, "r²SCAN": 0.0, "TASK": 0.0, "LAK": 0.0}], "agreement": {"margin": 0.15, "all methods": {"on_each_member's_sign": {"agree": 0, "disagree": 0, "too_close_to_tell": 3}, "on_each_pair's_order": {"agree": 0, "disagree": 0, "too_close_to_tell": 3}}, "TASK against r²SCAN": {"on_each_member's_sign": {"agree": 0, "disagree": 0, "too_close_to_tell": 3}, "on_each_pair's_order": {"agree": 0, "disagree": 0, "too_close_to_tell": 3}, "mean_difference": 0.0, "mean_absolute_difference_as_percent_of_the_mean_size": null, "mean_absolute_difference_in_changes_between_members_as_percent_of_their_mean_size": null}, "LAK against r²SCAN": {"on_each_member's_sign": {"agree": 0, "disagree": 0, "too_close_to_tell": 3}, "on_each_pair's_order": {"agree": 0, "disagree": 0, "too_close_to_tell": 3}, "mean_difference": 0.0, "mean_absolute_difference_as_percent_of_the_mean_size": null, "mean_absolute_difference_in_changes_between_members_as_percent_of_their_mean_size": null}}}, {"quantity": "the change in the gap between the host's band edges, at the undoped lattice, in eV", "methods_and_checks": ["Plane-wave PAW calculations in VASP 6.6.1 (our patched build) of ordered supercells with the undoped lattice, on r²SCAN's structures (with rVV10 in a layered host), with no spin–orbit coupling. Our own script unfolds their bands onto the host's. None of these functionals has the carriers' dynamical screening, which narrows a real doped crystal's gap, and only the hybrid has part of their exchange. The gap's narrowing by carriers missed our check: for Si in β-Ga₂O₃ and Zn in GaAs, HSE06 gave only about 12% of that inferred from measurements, and the meta-GGAs about 5%. For 11 isovalent dopants in tetrahedral hosts and In₂O₃, HSE06's change of gap, with the lattice free, always had the measured sign, and a median error of 0.02 eV, or 18% (15 to 34% in the meta-GGAs). It missed our check on the differences between one host's dopants. The array's shape matters. For 147 dopants in two shapes of cell, scaled to one concentration, r²SCAN's change of gap differed by a median of 0.012 eV (28% of it), and for one in ten by over 0.04 eV, or more than its own size. The edges are the host's own, at Γ and at Γ, and each is the mean of any states that the dopant splits, at one k-point of the cell. Its own states, a split-off one or another valley may lie further into the gap."], "members": [{"member": "1.56% of the Ga sites (3.4×10²⁰ cm⁻³)", "note": "In r²SCAN, TASK and LAK it has a moment.", "r²SCAN": 0.072, "TASK": 0.065, "LAK": 0.064}, {"member": "3.12% of the Ga sites (6.9×10²⁰ cm⁻³)", "note": "In r²SCAN, TASK and LAK it has a moment.", "r²SCAN": 0.146, "TASK": 0.127, "LAK": 0.128}, {"member": "6.25% of the Ga sites (1.4×10²¹ cm⁻³)", "note": "In HSE06, r²SCAN, TASK and LAK it has a moment.", "HSE06": 0.343, "r²SCAN": 0.349, "TASK": 0.338, "LAK": 0.32}], "agreement": {"margin": 0.01, "all methods": {"on_each_member's_sign": {"agree": 3, "disagree": 0}, "on_each_pair's_order": {"agree": 3, "disagree": 0}}, "TASK against r²SCAN": {"on_each_member's_sign": {"agree": 3, "disagree": 0}, "on_each_pair's_order": {"agree": 3, "disagree": 0}, "mean_difference": -0.0123, "mean_absolute_difference_as_percent_of_the_mean_size": 6.5, "mean_absolute_difference_in_changes_between_members_as_percent_of_their_mean_size": 4.3}, "LAK against r²SCAN": {"on_each_member's_sign": {"agree": 3, "disagree": 0}, "on_each_pair's_order": {"agree": 3, "disagree": 0}, "mean_difference": -0.0183, "mean_absolute_difference_as_percent_of_the_mean_size": 9.7, "mean_absolute_difference_in_changes_between_members_as_percent_of_their_mean_size": 7.6}}}, {"quantity": "the change in the gap once the lattice is free, in eV", "methods_and_checks": ["Plane-wave PAW calculations in VASP 6.6.1 (our patched build) of ordered supercells with the undoped lattice, on r²SCAN's structures (with rVV10 in a layered host), with no spin–orbit coupling. Our own script unfolds their bands onto the host's. None of these functionals has the carriers' dynamical screening, which narrows a real doped crystal's gap, and only the hybrid has part of their exchange. The gap's narrowing by carriers missed our check: for Si in β-Ga₂O₃ and Zn in GaAs, HSE06 gave only about 12% of that inferred from measurements, and the meta-GGAs about 5%. For 11 isovalent dopants in tetrahedral hosts and In₂O₃, HSE06's change of gap, with the lattice free, always had the measured sign, and a median error of 0.02 eV, or 18% (15 to 34% in the meta-GGAs). It missed our check on the differences between one host's dopants. The array's shape matters. For 147 dopants in two shapes of cell, scaled to one concentration, r²SCAN's change of gap differed by a median of 0.012 eV (28% of it), and for one in ten by over 0.04 eV, or more than its own size. The edges are the host's own, at Γ and at Γ, and each is the mean of any states that the dopant splits, at one k-point of the cell. Its own states, a split-off one or another valley may lie further into the gap. To that is added the undoped host's change of gap, in r²SCAN, under the strain that would free the doped cell."], "members": [{"member": "1.56% of the Ga sites (3.4×10²⁰ cm⁻³)", "note": "In r²SCAN, TASK and LAK it has a moment.", "r²SCAN": 0.029, "TASK": 0.023, "LAK": 0.022}, {"member": "3.12% of the Ga sites (6.9×10²⁰ cm⁻³)", "note": "In r²SCAN, TASK and LAK it has a moment.", "r²SCAN": 0.067, "TASK": 0.048, "LAK": 0.049}, {"member": "6.25% of the Ga sites (1.4×10²¹ cm⁻³)", "note": "In HSE06, r²SCAN, TASK and LAK it has a moment.", "HSE06": 0.186, "r²SCAN": 0.192, "TASK": 0.181, "LAK": 0.163}], "agreement": {"margin": 0.01, "all methods": {"on_each_member's_sign": {"agree": 3, "disagree": 0}, "on_each_pair's_order": {"agree": 3, "disagree": 0}}, "TASK against r²SCAN": {"on_each_member's_sign": {"agree": 3, "disagree": 0}, "on_each_pair's_order": {"agree": 3, "disagree": 0}, "mean_difference": -0.012, "mean_absolute_difference_as_percent_of_the_mean_size": 12.5, "mean_absolute_difference_in_changes_between_members_as_percent_of_their_mean_size": 8.0}, "LAK against r²SCAN": {"on_each_member's_sign": {"agree": 3, "disagree": 0}, "on_each_pair's_order": {"agree": 3, "disagree": 0}, "mean_difference": -0.018, "mean_absolute_difference_as_percent_of_the_mean_size": 18.8, "mean_absolute_difference_in_changes_between_members_as_percent_of_their_mean_size": 13.5}}}, {"quantity": "the lattice's mean linear strain over the dopants' density, in Å³", "methods_and_checks": ["r²SCAN in VASP 6.6.1 (our patched build): the stress of an ordered supercell, relaxed at the undoped lattice, over the host's stiffness. Against measured lattices, for 17 dopants in Si, Ge, diamond, GaAs, GaSb and two oxides, the median error in the strain over the dopants' density was 0.25 Å³, or 9%, with every sign right, which passed our check. In those oxides, Nb's in SrTiO₃ was 1% too large, and Sn's in In₂O₃ 37% too small. It has no layered host."], "members": [{"member": "1.56% of the Ga sites (3.4×10²⁰ cm⁻³)", "note": "In r²SCAN, TASK and LAK it has a moment.", "r²SCAN": 5.19}, {"member": "3.12% of the Ga sites (6.9×10²⁰ cm⁻³)", "note": "In r²SCAN, TASK and LAK it has a moment.", "r²SCAN": 4.79}, {"member": "6.25% of the Ga sites (1.4×10²¹ cm⁻³)", "note": "In HSE06, r²SCAN, TASK and LAK it has a moment.", "r²SCAN": 4.75}]}]}